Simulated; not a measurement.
{"formula": "Sr2P2Se6", "space_group": "R-3", "property": "lattice thermal conductivity", "of": {"temperature_K": 300}, "method": {"name": "harmonic phonons by finite displacements in r²SCAN+rVV10", "program": "Our DFT code for the forces and phonopy 4.13 for the interpolation, with our own scripts for the force constants and sums", "known_error": "In our tests of r²SCAN, 11 of 136 crystals with a measured structure had an imaginary mode, and in 7 crystals whose lowest mode was at 20i to 73i cm⁻¹, VASP's lay within 9 cm⁻¹ of it."}, "notes": ["Wavevectors q are in the reciprocal axes of the conventional cell.", "The remaining notes are on the crystal's structure and ground state.", "The gap in r²SCAN+rVV10 is typically 20 to 30% too narrow, by our tests."], "structure": {"cell": {"a": 6.963, "c": 20.045}, "sites": [["Sr", "6c", 0, 0, 0.2091], ["P", "6c", 0, 0, 0.4446], ["Se", "18f", 0.0063, 0.4334, 0.7478]], "relaxed_in": "r²SCAN+rVV10", "starting_structure": "a guess, made by putting other elements into another crystal's structure, and relaxing or resizing it with learned potentials"}, "values": {"conductivity_W_per_m_K": null}, "ground_state": {"method": "r²SCAN+rVV10", "program": "our DFT code", "energy_above_hull_meV_per_atom": 88, "magnetic_order": "none"}, "notes_on_the_results": {"notes": ["No conductivity was calculated, since the Boltzmann equation needs every phonon to be real.", "There are imaginary modes at 1 of the 4 wavevectors that were calculated. The lowest calculated mode is 14i cm⁻¹ at q = (1/2, 0, 1/2). It has 66% of its kinetic energy on Se and 28% on Sr, and moves the atoms mostly perpendicular to c. Se moves furthest. So the crystal would probably distort at 0 K, unless zero-point motion prevents it. Heat can make such a structure stable, which harmonic phonons can't show.", "The remaining notes are on the crystal's structure and ground state.", "The crystal lies 88 meV per atom above another structure of this formula, a measured one (COD 1536185) in space group P2_1/c."]}, "run_times": {"this_property": ["Our DFT code, r²SCAN+rVV10 single point, 11 runs (10 atoms, 4×4×4 k-mesh): 10 to 20 s each on 4 vCPUs (AMD EPYC), summing to 3.3 min.", "Our DFT code, r²SCAN+rVV10 single point, 37 runs (20 atoms, 32 k-points): 9 to 35 s each on 16 vCPUs, summing to 8.8 min.", "Our DFT code, r²SCAN DFPT permittivity and Born charges with their ground state (10 atoms, 4×4×4 k-mesh, further k-points of its own for the field's response): 40 s on 16 vCPUs (Intel Xeon).", "phonopy, phonon spectrum and thermal properties from given force constants (10 atoms): 3 s on 4 vCPUs (AMD EPYC).", "phonopy, phonon density of states from given force constants (10 atoms): 2 s on 4 vCPUs (AMD EPYC).", "Together these used 2.8 vCPU-hours."]}}